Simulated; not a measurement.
{"property": "adsorption energy", "adsorbate": "SnCl4", "adsorbate_name": "tin tetrachloride", "adsorbate_formula": "Cl4Sn", "surface": "bare Cu(111)", "series": ["Adsorption of compounds of Sn on bare Cu(111), changing the ligands", "Adsorption of the compounds MCl4 on bare Cu(111), changing the central atom M", "Adsorption of SnCl4 on the close-packed faces of bare metals, changing the metal", "Adsorption of SnCl4 on the metals, nitrides and oxides that meet in selective deposition, changing the surface"], "definition": "The energy of the slab with one adsorbate, less those of the relaxed clean slab and the free adsorbate, so that a negative one means binding. It has no zero-point, thermal or spin–orbit term.", "method": "Plane-wave PAW DFT, with a dipole correction and Gaussian smearing of 0.2 eV, extrapolated to none. r²SCAN+rVV10 relaxed the slabs at a cutoff of 570 eV with a shifted 2×2 mesh, and their energies are single points with a shifted 4×4 mesh. rev-vdW-DF2 and vdW-DF2 each relaxed the lowest structure and its references again, with no search of its own (so a looser form may be lower in it) and with the slab scaled to its own lattice, at 510 eV (570 for vdW-DF2). The free adsorbate is in a box, at Γ with 0.01 eV of smearing. The DFT code's cutoffs are the middle of a smooth edge, and its single points have its search for lower electronic states. The slab's runs have no spin.", "slab": "The slab was cut from the bulk crystal, with 4 atomic layers. The lowest 2 are held at the bulk's places. Its cell has 64 Cu, and one adsorbate on one side, which is 1.14 per nm².", "search": "The learned potential PET-MAD with D3 and another learned potential proposed poses from 208 starts and 48 further moves. DFT took a few steps in 15 trials, and went on to relax 10. The search was for the whole molecule, and didn't look for its reactions, whose products may lie much lower. Starts were put in contact, so a barrier may lie between the gas and a structure here.", "known_errors": "Against 21 measured energies of atoms, CH₃, CO and NO on late transition metals, most at a higher coverage than ours, r²SCAN+rVV10 failed our check. It missed them by 0.55 eV on average (23% of their mean), always binding too strongly, and changes between like cases by 0.14 eV (38%). The other methods' errors in the energies were 20% in rev-vdW-DF2, 8% in vdW-DF2 and 8% in RPBE. For CO and NO alone r²SCAN+rVV10's error was 51%, and it put CO on another site on 4 of 5 metals where it is measured on top. None of those adsorbates had Cl or Sn. Against the RPA on its own structures, on Cu, Ru, Mo and TiN, r²SCAN+rVV10 bound molecules more strongly by 0.42 eV on average (44%, in 38 cases), and atoms and radicals by 0.45 eV (12%, in 17). rev-vdW-DF2 did so by 21% and 13%. In 70 random cases, two searches that were at least as thorough as this one differed by over 0.05 eV in five (by up to 1.2 eV, or about 50%), and in a sixth only one of them found a minimum with the molecule whole. So a lower structure is missed in a few per cent or more. In 25 cases, 1.3 to 2 times the area moved the energy by 0.02 eV on average (1%), and 0.19 at most. On ten metallic faces two more held layers moved CO's and O's energies by 0.06 eV on average (2%), and by 0.13 at most.", "outcome": "No start stayed whole when DFT relaxed it, even one that began with no bond to the surface, so there is no value for the whole adsorbate. The rest is for the lowest product of those starts or of the same at other sites, which needn't be the lowest that there is.", "energy_of_that_product_eV": {"r²SCAN+rVV10": -3.73, "rev-vdW-DF2": -3.21, "vdW-DF2": -2.46}, "agreement": "The 3 functionals agree on the sign. They span 1.27 eV, or 34% of r²SCAN+rVV10's value.", "in_r²SCAN+rVV10": {"geometry": {"about": "A bond here is a distance within 0.4 Å of the sum of two covalent radii, or 0.3 Å with H.", "binding": "It is split into Cl2Sn (bonded to the surface's Cu) and 2 × Cl (bonded to the surface's Cu). Within the adsorbate 2 Sn–Cl bonds opened.", "bonds_to_the_surface": {"adsorbate Sn (which had bonds to 4 Cl) to surface Cu": {"ang": [2.71, 2.72, 2.75], "bond_index_ICOBI": [0.31, 0.28, 0.23]}, "adsorbate Cl (which had bonds to 1 Sn) to surface Cu": {"ang": [2.36, 2.37, 2.37, 2.37, 2.38, 2.41, 2.41, 2.47, 2.52, 2.55, 2.65], "bond_index_ICOBI": [0.16, 0.16, 0.16, 0.16, 0.15, 0.14, 0.14, 0.1, 0.11, 0.1, 0.08]}}, "height_of_its_lowest_Cl_over_the_outermost_Cu_ang": 1.88, "its_most_changed_bonds_free_and_adsorbed_ang": {"Sn–Cl": [[2.295, 2.832], [2.295, 2.701]]}, "largest_move_in_the_slab_but_for_H_ang": {"Cu": 0.09}, "shortest_distance_to_its_periodic_images_ang": 3.83}, "rVV10's_term_within_the_whole_eV": -0.82, "bader_charges_e": {"net_on_the_adsorbate's_atoms": -1.46, "at_its_closest_bonds_before_and_after": {"adsorbate Sn (which had bonds to 4 Cl)": [2.08, 0.8], "adsorbate Cl (which had bonds to 1 Sn)": [-0.52, -0.55], "surface Cu": [-0.03, -0.08]}}, "dipole_of_the_free_adsorbate_debye": 0.0, "work_function_clean_and_covered_eV": [4.93, 4.88], "d_band_centre_of_the_clean_site_from_the_fermi_level_eV": {"Cu": -2.6}, "structure": {"about": "In Å, from the slab's nearest atom, with z along the outward normal.", "cell_ang": [[10.07, 0.0, 0.0], [-5.035, 8.721, 0.0], [0.0, 0.0, 27.0]], "adsorbate": ["Sn -3.80 -3.64 2.25", "Cl -1.36 -5.06 2.01", "Cl -1.25 -9.39 1.87", "Cl -4.79 -6.14 2.13", "Cl 0.04 -1.46 1.86"], "nearest_atoms_of_the_slab": ["Cu 0.00 0.00 0.00", "Cu -2.50 -8.71 -0.01", "Cu 0.07 -8.72 0.02", "Cu 1.28 -2.23 -0.01", "Cu -1.26 -2.18 0.00", "Cu -1.24 -10.95 0.05", "Cu -3.78 -6.55 -0.02", "Cu -2.50 -4.36 -0.06", "Cu -1.22 -6.55 -0.02", "Cu 0.05 -4.39 -0.02", "Cu -6.30 -6.55 0.00", "Cu -3.75 -2.21 -0.05", "Cu -5.03 -4.35 -0.06", "Cu -2.52 -0.01 -0.06", "Cu 1.31 -6.55 -0.06"]}}, "as_the_other_functionals_relaxed_it": {"rev-vdW-DF2": {"lattice_longer_by_percent": 1.3, "bond_from_its_Sn_to_Cu_ang": 2.72}, "vdW-DF2": {"lattice_longer_by_percent": 5.4, "bond_from_its_Sn_to_Cu_ang": 2.77}}, "orbital_levels_from_the_vacuum_eV": {"about": "An empty level within 1.2 eV of the vacuum is left out.", "r²SCAN+rVV10": {"free_adsorbate": {"highest_filled": -8.68, "lowest_empty": -3.93}}}, "runs_below": "They are those on the slab with its adsorbate, and any that ran out of memory. The references' had like inputs, and are left out with their warnings. The first steps were stopped after six on purpose, which the DFT code can call a failure.", "run_times": ["relaxations with a learned potential, and not DFT (69 atoms): 16 s on one shared H100.", "search for poses with the learned potential PET-MAD-S 1.6.0 and D3 (69 atoms): 1,623 s on 16 vCPUs (AMD EPYC).", "r²SCAN+rVV10 first steps from several poses in the DFT code, 5 runs (69 atoms): 205 to 655 s each on 8 vCPUs (AMD EPYC, Intel Xeon).", "r²SCAN+rVV10 relaxation, 9 runs (69 atoms): 68 to 1,565 s each on 8 vCPUs (AMD EPYC, Intel Xeon).", "r²SCAN+rVV10 single point, 2 runs (69 atoms): 312 to 513 s each on 16 vCPUs (AMD EPYC).", "rev-vdW-DF2 relaxation (69 atoms): 209 s on 8 vCPUs (AMD EPYC).", "rev-vdW-DF2 single point (69 atoms): 83 s on 16 vCPUs (AMD EPYC).", "vdW-DF2 relaxation (69 atoms): 420 s on 8 vCPUs (AMD EPYC).", "vdW-DF2 single point (69 atoms): 82 s on 16 vCPUs (AMD EPYC)."]}